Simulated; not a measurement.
{"material": "Cd(0001) on TiSi₂(010) (C54 structure)", "family": "metal films on silicides and a germanide", "design": {"metal": "Cd(0001)", "substrate": "TiSi2(010)"}, "interface": "Cd(0001) on TiSi₂(010) (C54 structure)", "metal_structure": "hcp", "model": "A clean film on a clean face, at 0 K. It is strained to a common cell with at least six of its atoms to a layer, and never to a smaller one or a multiple of that, even where the two lattices match, so it usually meets the face at many different sites. The work of adhesion is the work to part them, or twice the metal's surface energy if that is less. The contact angle follows from it by the Young–Dupré equation.", "method": "r²SCAN+rVV10 with PAW at 450 eV, in the DFT code. The learned potential PET-MAD searched for the face's reconstruction and the film's placing, and DFT relaxed the lowest that it found, with the ceramic's lower half held and the film's outer layers rigid. There is no dipole correction. Each material's crystal and surface energy, and an insulator's band edges, were calculated once beforehand, and aren't among this design's timed runs.", "check_against_measurements": {"summary": "No measurement of wetting was found for these crystals, so the values are unchecked. On insulating oxides and halides, the same method's changes were 0.73 J/m² off, against 0.84 for predicting none.", "properties": {}}, "work_of_adhesion_J_per_m2": 0.92, "work_to_part_J_per_m2": 1.48, "work_to_part_before_sides_relax_J_per_m2": 1.77, "work_to_part_by_PET_MAD_J_per_m2": 1.21, "given_back_as_sides_relax_J_per_m2": {"film": 0.2, "ceramic": 0.08}, "contact_angle_degrees": 0, "metal_surface_energy_J_per_m2": 0.46, "ceramic_surface_energy_mean_of_both_faces_J_per_m2": 2.17, "first_layer_above_highest_ceramic_atom_angstrom": 2.02, "first_layer_to_nearest_ceramic_atom": {"Cd–Si": {"least_angstrom": 2.65, "mean_angstrom": 2.79, "film_atoms": 16, "film_atoms_near_the_least": 16, "near_means_within_angstrom": 0.35}, "Cd–Ti": {"least_angstrom": 2.99, "mean_angstrom": 3.12, "film_atoms": 16, "film_atoms_near_the_least": 16, "near_means_within_angstrom": 0.35}}, "in_the_top_angstrom_of_a_cell_of_the_bare_face": "1 Si and 1 Ti", "area_angstrom2": 121.9, "film_principal_strains": [0.0533, -0.0527], "angle_as_laid_between_film_shortest_in_plane_bond_and_face_shortest_repeat_degrees": 27.7, "k_mesh": [5, 1, 1], "crystals": ["TiSi₂ is indexed in Fddd, with a = 4.771 Å, b = 8.210 Å, c = 8.514 Å, as DFT relaxed it. It started from the Crystallography Open Database's entry 1532210, which PET-MAD relaxed first."], "structure_relaxed_by_PET_MAD": {"cell_angstrom": [[2.385, 4.257, 0.0], [-21.468, 12.771, 0.0], [0.0, 0.0, 28.729]], "elements": ["Si", "Si", "Si", "Si", "Si", "Si", "Ti", "Ti", "Ti", "Ti", "Ti", "Ti", "Si", "Si", "Si", "Si", "Si", "Si", "Si", "Si", "Si", "Si", "Si", "Si", "Ti", "Ti", "Ti", "Ti", "Ti", "Ti", "Si", "Si", "Si", "Si", "Si", "Si", "Si", "Si", "Si", "Si", "Si", "Si", "Ti", "Ti", "Ti", "Ti", "Ti", "Ti", "Si", "Si", "Si", "Si", "Si", "Si", "Si", "Si", "Si", "Si", "Si", "Si", "Ti", "Ti", "Ti", "Ti", "Ti", "Ti", "Si", "Si", "Si", "Si", "Si", "Si", "Cd", "Cd", "Cd", "Cd", "Cd", "Cd", "Cd", "Cd", "Cd", "Cd", "Cd", "Cd", "Cd", "Cd", "Cd", "Cd", "Cd", "Cd", "Cd", "Cd", "Cd", "Cd", "Cd", "Cd", "Cd", "Cd", "Cd", "Cd", "Cd", "Cd", "Cd", "Cd", "Cd", "Cd", "Cd", "Cd", "Cd", "Cd", "Cd", "Cd", "Cd", "Cd", "Cd", "Cd", "Cd", "Cd", "Cd", "Cd", "Cd", "Cd", "Cd", "Cd", "Cd", "Cd", "Cd", "Cd", "Cd", "Cd", "Cd", "Cd", "Cd", "Cd", "Cd", "Cd"], "positions_angstrom": [[-11.724, 8.292, 5.5], [-14.11, 12.55, 5.5], [-4.568, 4.036, 5.5], [-6.954, 8.292, 5.5], [-18.88, 12.55, 5.5], [0.202, 4.036, 5.5], [-15.542, 10.589, 6.058], [-17.927, 14.846, 6.058], [-8.386, 6.332, 6.058], [-10.771, 10.589, 6.058], [-1.23, 2.076, 6.058], [-3.615, 6.332, 6.058], [-14.252, 8.518, 6.697], [-16.638, 12.775, 6.697], [-7.096, 4.261, 6.697], [-9.482, 8.518, 6.697], [-21.408, 12.775, 6.697], [-2.326, 4.261, 6.697], [-13.16, 10.682, 7.199], [-17.93, 10.682, 7.199], [-6.004, 6.425, 7.199], [-10.774, 6.425, 7.199], [1.152, 2.168, 7.199], [-3.618, 2.168, 7.199], [-11.954, 8.536, 8.166], [-14.34, 12.792, 8.166], [-4.798, 4.279, 8.166], [-7.184, 8.536, 8.166], [-19.11, 12.792, 8.166], [-0.028, 4.279, 8.166], [-15.505, 10.642, 8.786], [-17.89, 14.899, 8.786], [-8.349, 6.386, 8.786], [-10.734, 10.642, 8.786], [-1.193, 2.128, 8.786], [-3.578, 6.386, 8.786], [-11.946, 12.772, 9.362], [-16.721, 12.772, 9.347], [-4.783, 8.522, 9.345], [-9.558, 8.522, 9.361], [2.364, 4.261, 9.362], [-2.401, 4.26, 9.361], [-13.135, 10.646, 10.064], [-17.909, 10.647, 10.039], [-5.976, 6.4, 10.04], [-10.751, 6.4, 10.062], [1.171, 2.137, 10.057], [-3.59, 2.135, 10.054], [-11.943, 8.521, 11.005], [-14.344, 12.77, 10.999], [-4.768, 4.271, 10.969], [-7.158, 8.532, 10.994], [-19.118, 12.765, 10.987], [-0.021, 4.261, 10.998], [-15.544, 10.626, 11.34], [-17.92, 14.886, 11.325], [-8.333, 6.415, 11.338], [-10.744, 10.645, 11.369], [-1.207, 2.132, 11.38], [-3.568, 6.408, 11.329], [-11.964, 12.766, 12.203], [-16.74, 12.738, 12.16], [-4.76, 8.553, 12.142], [-9.534, 8.517, 12.204], [-19.099, 17.001, 12.211], [-2.416, 4.277, 12.215], [-13.232, 10.678, 12.676], [-15.625, 14.898, 12.632], [-5.827, 6.368, 12.637], [-8.238, 10.582, 12.678], [-20.23, 14.828, 12.671], [-1.225, 6.408, 12.677], [-5.264, 7.721, 14.987], [-2.592, 8.6, 14.216], [-8.003, 9.014, 15.005], [-5.659, 10.536, 14.289], [-10.728, 10.641, 14.201], [-8.234, 12.12, 15.007], [-13.449, 12.287, 14.924], [-10.83, 13.422, 15.021], [-16.263, 13.6, 15.007], [-13.436, 15.038, 14.311], [-18.814, 15.492, 14.995], [-16.515, 16.928, 14.24], [-21.488, 17.026, 14.089], [-19.131, 18.356, 15.096], [-24.222, 18.637, 15.078], [-21.501, 20.03, 15.08], [-6.334, 9.131, 17.656], [-3.83, 10.416, 17.275], [-9.041, 10.723, 17.492], [-6.487, 12.043, 17.743], [-11.71, 12.326, 17.79], [-9.17, 13.688, 17.554], [-14.369, 13.968, 17.336], [-11.854, 15.253, 17.514], [-16.974, 15.505, 17.362], [-14.488, 16.834, 17.85], [-19.708, 17.053, 17.81], [-17.154, 18.382, 17.57], [-22.405, 18.648, 17.566], [-19.848, 20.013, 17.607], [-3.668, 7.532, 17.613], [-22.611, 21.613, 17.772], [-5.358, 7.549, 20.444], [-2.823, 8.879, 20.444], [-8.041, 9.145, 20.444], [-5.507, 10.476, 20.444], [-10.725, 10.742, 20.444], [-8.19, 12.072, 20.444], [-13.408, 12.338, 20.444], [-10.874, 13.668, 20.444], [-16.092, 13.934, 20.444], [-13.557, 15.265, 20.444], [-18.775, 15.531, 20.444], [-16.241, 16.861, 20.444], [-21.459, 17.127, 20.444], [-18.924, 18.458, 20.444], [-24.142, 18.724, 20.444], [-21.608, 20.054, 20.444], [-6.302, 9.057, 23.229], [-3.768, 10.387, 23.229], [-8.985, 10.653, 23.229], [-6.451, 11.983, 23.229], [-11.669, 12.249, 23.229], [-9.134, 13.58, 23.229], [-14.352, 13.846, 23.229], [-11.818, 15.176, 23.229], [-17.036, 15.442, 23.229], [-14.502, 16.772, 23.229], [-19.719, 17.038, 23.229], [-17.185, 18.369, 23.229], [-22.403, 18.635, 23.229], [-19.868, 19.965, 23.229], [-3.618, 7.46, 23.229], [-22.552, 21.562, 23.229]]}, "structure_relaxed_by_DFT": {"cell_angstrom": [[2.385, 4.257, 0.0], [-21.468, 12.771, 0.0], [0.0, 0.0, 28.729]], "elements": ["Si", "Si", "Si", "Si", "Si", "Si", "Ti", "Ti", "Ti", "Ti", "Ti", "Ti", "Si", "Si", "Si", "Si", "Si", "Si", "Si", "Si", "Si", "Si", "Si", "Si", "Ti", "Ti", "Ti", "Ti", "Ti", "Ti", "Si", "Si", "Si", "Si", "Si", "Si", "Si", "Si", "Si", "Si", "Si", "Si", "Ti", "Ti", "Ti", "Ti", "Ti", "Ti", "Si", "Si", "Si", "Si", "Si", "Si", "Si", "Si", "Si", "Si", "Si", "Si", "Ti", "Ti", "Ti", "Ti", "Ti", "Ti", "Si", "Si", "Si", "Si", "Si", "Si", "Cd", "Cd", "Cd", "Cd", "Cd", "Cd", "Cd", "Cd", "Cd", "Cd", "Cd", "Cd", "Cd", "Cd", "Cd", "Cd", "Cd", "Cd", "Cd", "Cd", "Cd", "Cd", "Cd", "Cd", "Cd", "Cd", "Cd", "Cd", "Cd", "Cd", "Cd", "Cd", "Cd", "Cd", "Cd", "Cd", "Cd", "Cd", "Cd", "Cd", "Cd", "Cd", "Cd", "Cd", "Cd", "Cd", "Cd", "Cd", "Cd", "Cd", "Cd", "Cd", "Cd", "Cd", "Cd", "Cd", "Cd", "Cd", "Cd", "Cd", "Cd", "Cd", "Cd", "Cd"], "positions_angstrom": [[-11.724, 8.292, 5.5], [-14.11, 12.55, 5.5], [-4.568, 4.036, 5.5], [-6.954, 8.292, 5.5], [-18.88, 12.55, 5.5], [0.202, 4.036, 5.5], [-15.542, 10.589, 6.058], [-17.927, 14.846, 6.058], [-8.386, 6.332, 6.058], [-10.771, 10.589, 6.058], [-1.23, 2.076, 6.058], [-3.615, 6.332, 6.058], [-14.252, 8.518, 6.697], [-16.638, 12.775, 6.697], [-7.096, 4.261, 6.697], [-9.482, 8.518, 6.697], [-21.408, 12.775, 6.697], [-2.326, 4.261, 6.697], [-13.16, 10.682, 7.199], [-17.93, 10.682, 7.199], [-6.004, 6.425, 7.199], [-10.774, 6.425, 7.199], [1.152, 2.168, 7.199], [-3.618, 2.168, 7.199], [-11.954, 8.536, 8.166], [-14.34, 12.792, 8.166], [-4.798, 4.279, 8.166], [-7.184, 8.536, 8.166], [-19.11, 12.792, 8.166], [-0.028, 4.279, 8.166], [-15.505, 10.642, 8.786], [-17.89, 14.899, 8.786], [-8.349, 6.386, 8.786], [-10.734, 10.642, 8.786], [-1.193, 2.128, 8.786], [-3.578, 6.386, 8.786], [-11.938, 12.775, 9.399], [-16.72, 12.776, 9.374], [-4.769, 8.522, 9.368], [-9.547, 8.524, 9.4], [2.364, 4.266, 9.38], [-2.388, 4.261, 9.38], [-13.127, 10.644, 10.048], [-17.898, 10.644, 10.022], [-5.978, 6.398, 10.035], [-10.748, 6.4, 10.042], [1.179, 2.138, 10.026], [-3.587, 2.135, 10.039], [-11.928, 8.527, 10.957], [-14.332, 12.771, 10.942], [-4.754, 4.282, 10.89], [-7.146, 8.543, 10.938], [-19.114, 12.768, 10.9], [-0.008, 4.264, 10.952], [-15.564, 10.634, 11.41], [-17.953, 14.889, 11.388], [-8.325, 6.422, 11.405], [-10.748, 10.654, 11.438], [-1.21, 2.134, 11.45], [-3.548, 6.418, 11.39], [-11.948, 12.788, 12.196], [-16.732, 12.776, 12.152], [-4.74, 8.566, 12.124], [-9.516, 8.533, 12.197], [-19.078, 17.036, 12.208], [-2.409, 4.289, 12.203], [-13.307, 10.76, 12.668], [-15.792, 15.05, 12.617], [-5.718, 6.323, 12.645], [-8.242, 10.61, 12.668], [-20.307, 14.929, 12.67], [-1.204, 6.405, 12.703], [-5.273, 7.774, 14.981], [-2.546, 8.542, 14.152], [-8.038, 9.087, 14.986], [-5.636, 10.582, 14.292], [-10.747, 10.666, 14.24], [-8.247, 12.126, 14.996], [-13.44, 12.276, 14.938], [-10.84, 13.488, 14.999], [-16.208, 13.66, 14.964], [-13.499, 15.045, 14.332], [-18.835, 15.554, 15.042], [-16.547, 17.04, 14.246], [-21.492, 17.067, 14.118], [-19.113, 18.429, 15.113], [-24.245, 18.654, 15.112], [-21.51, 20.037, 15.116], [-6.354, 9.082, 17.556], [-3.853, 10.381, 17.206], [-9.048, 10.691, 17.441], [-6.495, 11.998, 17.658], [-11.722, 12.286, 17.688], [-9.184, 13.647, 17.484], [-14.382, 13.922, 17.316], [-11.87, 15.222, 17.456], [-16.967, 15.469, 17.296], [-14.505, 16.792, 17.722], [-19.73, 17.013, 17.704], [-17.161, 18.345, 17.527], [-22.444, 18.616, 17.518], [-19.871, 19.976, 17.611], [-3.72, 7.494, 17.602], [-22.662, 21.565, 17.644], [-5.358, 7.57, 20.244], [-2.824, 8.901, 20.244], [-8.041, 9.167, 20.244], [-5.507, 10.497, 20.244], [-10.725, 10.763, 20.244], [-8.19, 12.094, 20.244], [-13.408, 12.36, 20.244], [-10.874, 13.69, 20.244], [-16.092, 13.956, 20.244], [-13.558, 15.286, 20.244], [-18.776, 15.552, 20.244], [-16.241, 16.883, 20.244], [-21.459, 17.149, 20.244], [-18.924, 18.479, 20.244], [-24.142, 18.745, 20.244], [-21.608, 20.075, 20.244], [-6.302, 9.078, 23.03], [-3.768, 10.408, 23.03], [-8.986, 10.674, 23.03], [-6.451, 12.005, 23.03], [-11.669, 12.271, 23.03], [-9.135, 13.601, 23.03], [-14.353, 13.867, 23.03], [-11.818, 15.198, 23.03], [-17.036, 15.464, 23.03], [-14.502, 16.794, 23.03], [-19.72, 17.06, 23.03], [-17.185, 18.39, 23.03], [-22.403, 18.656, 23.03], [-19.869, 19.987, 23.03], [-3.619, 7.482, 23.03], [-22.552, 21.583, 23.03]]}, "work_of_adhesion_is_capped": "The calculated work to part is larger than the metal's own work of cohesion, so the work of adhesion is the latter. The work to part is the interface's, and a margin of under about 0.1 J/m² doesn't settle which would break first.", "run_times": ["search of a film's placings with PET-MAD (136 atoms): 112 s on 16 vCPUs (AMD EPYC).", "r²SCAN+rVV10 relaxation of a slab, 5 runs (64 to 136 atoms): 61 to 693 s each on 16 vCPUs (AMD EPYC, Intel Xeon)."]}